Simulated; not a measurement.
{"reaction": "ZrI2 → ZrI + I", "what": "Loss of I from zirconium diiodide as a radical, in the gas", "about": "Each species is calculated as one uncharged molecule in vacuum, in its lowest form found, whatever its form in a real solid, liquid or vapour. Molecules are chosen to fill series, and some have never been made.", "series": ["Loss of I from MI2 as a radical, in the gas", "Loss of X from ZrX2 as a radical, in the gas", "Loss of I from ZrIₙ as a radical, in the gas"], "method": {"program": "The DFT code, in Gaussian basis sets, with all electrons and scalar relativity (X2C).", "structures": "Shapes, conformers and spins were searched with the learned potential OrbMol-v2. The lowest few of each spin were then relaxed in PBE0-D3(BJ), which also gave the harmonic vibrations. That used x2c-TZVPPall on C and H, and the energies' basis on other atoms.", "energies": "Single points on those structures, each with a search for lower electronic states, in x2c-TZVPPall (quadruple zeta from K on) with added diffuse functions, and with no counterpoise correction. Open shells are unrestricted, and so is a singlet where that lowers it. Each species has the spin that is lowest in ωB97M-V, which is the main method. ωB97M(2) is a double hybrid. Its second-order term can fail badly for a partly filled d shell, above all in the first row.", "CCSD(T)": "On restricted Hartree–Fock orbitals, in x2c-TZVPPall, plus MP2's change on going to x2c-QZVPPall with added diffuse functions. Hf to Hg instead have cc-pwCVTZ-PP and cc-pwCVQZ-PP, with core potentials. The valence is correlated, with any shells just under it, and the rest is frozen. It isn't extrapolated to a complete basis.", "thermal_terms": "An ideal gas at 1 bar, of rigid rotors with PBE0-D3(BJ)'s unscaled harmonic vibrations. The entropy of modes under about 100 cm⁻¹ is damped by Grimme's formula. Only one conformer counts, so entropies and free energies of floppy molecules are rough. All the methods share these terms, and the spin–orbit shift.", "charges_and_bond_orders": "Intrinsic charges and spin populations come from the DFT code's own form of intrinsic atomic orbitals, and bond orders are Wiberg–Mayer indices in similar orbitals.", "spin_orbit_coupling": "Its shift is that of self-consistent two-component PBE0, in a triple-zeta basis with spin–orbit core potentials on heavy atoms. A light degenerate radical has its first-order lowering instead, and a free F, Cl or Br atom has its hydride's shift plus that lowering (an atom's from the DFT code's built-in PBE atom)."}, "check_against_measurements": "This reaction counts as unchecked, as the check had too few cases like it. On 30 measured transition metals' bond enthalpies (nearly all to F, Cl or methyl, and none of them to Zr or Hf), ωB97M-V is off by a mean of 18 kJ/mol (4.8%), and passes the marks that were set beforehand.", "check_of_the_search": "Of 139 random reactions that were searched again, with 2.5 times the effort and other random starts, 0 of 263 species and 2 of 32 saddles came out over 4 kJ/mol lower. The largest fall in a barrier was 41 kJ/mol (13%). The reaction enthalpies moved by a mean of 0.1 kJ/mol (0.04%). That leaves out 1 whose repeat hadn't ended.", "doubts": ["ZrI has a degenerate ground state, whose spin–orbit lowering (about 8 kJ/mol to first order) is treated only roughly, and may be missed in part or wholly. Every method shares that error.", "Some of these results are doubtful; see the notes after them."], "products_less_reactants": {"enthalpy_at_298_K_kJ_per_mol": {"ωB97M-V": 363.6, "PBE0-D3(BJ)": 367.2, "r²SCAN-D4": 364.3, "ωB97M(2)": 386.0, "CCSD(T)": 388.1}, "agreement": "The 5 values agree on its sign. They span 24 kJ/mol, or 7% of ωB97M-V's.", "its_parts_kJ_per_mol": {"ωB97M-V electronic energy": 395.1, "spin–orbit shift": -32.0, "PBE0-D3(BJ) zero-point energy": -1.4, "heating to 298 K": 1.8}, "PBE0-D3(BJ)_entropy_at_298_K_J_per_mol_K": 108, "ωB97M-V_Gibbs_energy_at_1_bar_kJ_per_mol": {"298 K": 332, "500 K": 308, "700 K": 284}, "D3(BJ)_dispersion's_part_of_PBE0's_value_kJ_per_mol": 4.6}, "the_broken_bond_in_PBE0-D3(BJ)": {"ligand": "I", "distances_Å": {"Zr–I": 2.711}, "bond_order": 1.03, "relaxed_force_constant_N_per_m": 148, "ligand's_intrinsic_charge_e": -0.35, "ligand's_Bader_charge_e": -0.62, "electronic_energy_to_part_the_unrelaxed_fragments_kJ_per_mol": 398, "their_relaxation_afterwards_kJ_per_mol": {"the rest": 0, "the ligand": 0}}, "ceilings_on_the_rate": {"method": "A rough ceiling, as no path was searched: the equilibrium constant, times the rate at which the two products would rejoin if every collision of hard spheres 5 Å across did so, and at most kT/h. A barrier to rejoining, a change of spin or the need to line up makes the real rate lower, perhaps by powers of ten. It's the forward rate alone, in the high-pressure limit, so a small molecule at a reactor's pressure can be far slower, and a surface far faster. The rates aren't checked against measurements, and an error of 10 kJ/mol changes one 8-fold at 300 °C. The methods share their entropies, whose error can be tenfold too, and isn't in the spread.", "200 °C": {"log10_of_the_rate_per_s": {"ωB97M-V": -24.8, "PBE0-D3(BJ)": -25.2, "r²SCAN-D4": -24.8, "ωB97M(2)": -27.2, "CCSD(T)": -27.5}, "spread_across_methods_in_powers_of_ten": 2.7, "in_ωB97M-V": {"set_by": "the products' parting", "ΔH_kJ_per_mol": 365, "log10_of_the_prefactor_of_exp(−ΔH/RT)_per_s": 15.5}}, "300 °C": {"log10_of_the_rate_per_s": {"ωB97M-V": -17.7, "PBE0-D3(BJ)": -18.1, "r²SCAN-D4": -17.8, "ωB97M(2)": -19.8, "CCSD(T)": -19.9}, "spread_across_methods_in_powers_of_ten": 2.2, "in_ωB97M-V": {"set_by": "the products' parting", "ΔH_kJ_per_mol": 365, "log10_of_the_prefactor_of_exp(−ΔH/RT)_per_s": 15.6}}, "400 °C": {"log10_of_the_rate_per_s": {"ωB97M-V": -12.8, "PBE0-D3(BJ)": -13.0, "r²SCAN-D4": -12.8, "ωB97M(2)": -14.5, "CCSD(T)": -14.7}, "spread_across_methods_in_powers_of_ten": 1.9, "in_ωB97M-V": {"set_by": "the products' parting", "ΔH_kJ_per_mol": 366, "log10_of_the_prefactor_of_exp(−ΔH/RT)_per_s": 15.6}}}, "species": [{"species": "ZrI2", "name": "zirconium diiodide", "formula": "I2Zr", "spin": "triplet", "⟨S²⟩_in_ωB97M-V": 2.004, "spins_tried": ["singlet", "triplet"], "electronic_energies_of_other_low_spins_over_this_one_kJ_per_mol": {"broken-symmetry singlet (a mixture of spins, with ⟨S²⟩ = 0.89 in ωB97M-V)": {"ωB97M-V": 8.4, "PBE0-D3(BJ)": 16.4, "r²SCAN-D4": 17.5, "ωB97M(2)": 14.6}}, "starts_relaxed": {"by the learned potential": 18, "by DFT, until clearly higher": 6}, "in_PBE0-D3(BJ)": {"bonds_to_the_centre": [{"ligand": "I", "count": 2, "distances_Å": {"Zr–I": 2.711}, "bond_order": 1.03, "relaxed_force_constant_N_per_m": 148, "ligand's_intrinsic_charge_e": -0.35}], "angles_degrees": {"I–Zr–I": [154]}, "centre's_charge_e": {"intrinsic": 0.7, "Bader": 1.24}, "centre's_intrinsic_spin_population": 2.08, "dipole_moment_D": 1.21, "highest_filled_level_eV": -5.84, "orbital_gap_eV": 2.91, "zero_point_energy_kJ_per_mol": 2.6, "entropy_at_298_K_J_per_mol_K": 346, "strongest_harmonic_infrared_bands_[cm⁻¹,km/mol]": [[161, 2], [259, 86]], "atoms_Å": "Zr 0.000 0.000 0.000; I -2.482 -0.014 1.091; I 1.988 -1.039 -1.523"}}, {"species": "ZrI", "name": "zirconium monoiodide", "formula": "IZr", "spin": "quartet", "⟨S²⟩_in_ωB97M-V": 3.754, "spins_tried": ["doublet", "quartet"], "electronic_energies_of_other_low_spins_over_this_one_kJ_per_mol": {"broken-symmetry doublet (a mixture of spins, with ⟨S²⟩ = 1.27 in ωB97M-V)": {"ωB97M-V": 12.1, "PBE0-D3(BJ)": 26.2, "r²SCAN-D4": 26.6, "ωB97M(2)": 17.1}}, "starts_relaxed": {"by the learned potential": 18, "by DFT, until clearly higher": 2}, "in_PBE0-D3(BJ)": {"bonds_to_the_centre": [{"ligand": "I", "count": 1, "distances_Å": {"Zr–I": 2.719}, "bond_order": 1.1, "relaxed_force_constant_N_per_m": 140, "ligand's_intrinsic_charge_e": -0.37}], "centre's_charge_e": {"intrinsic": 0.37, "Bader": 0.63}, "centre's_intrinsic_spin_population": 3.01, "dipole_moment_D": 4.14, "highest_filled_level_eV": -5.02, "orbital_gap_eV": 2.93, "zero_point_energy_kJ_per_mol": 1.3, "entropy_at_298_K_J_per_mol_K": 272, "strongest_harmonic_infrared_bands_[cm⁻¹,km/mol]": [[212, 16]], "atoms_Å": "Zr 0.000 0.000 0.000; I -2.633 -0.219 -0.645"}}, {"species": "I", "name": "iodine atom", "formula": "I", "smiles": "[I]", "spin": "doublet", "⟨S²⟩_in_ωB97M-V": 0.753}], "notes_on_the_results": {"doubts": ["In ωB97M-V the broken-symmetry singlet (a mixture of spins, with ⟨S²⟩ = 0.89 in ωB97M-V) of ZrI2 is only 8 kJ/mol higher, which is too little to be sure of its spin."]}, "run_times": ["search over shapes, conformers and spins, with the learned potential OrbMol-v2, 2 runs (2 to 3 atoms): 12 s each on 4 vCPUs (AMD EPYC).", "PBE0-D3(BJ) relaxations and vibrations, in the DFT code, 3 runs (1 to 3 atoms): 6 to 3,249 s each on 4 vCPUs (AMD EPYC).", "single points in four functionals, with PBE0's charges and bond orders, in the DFT code, 5 runs (1 to 3 atoms): 7 to 626 s each on 4 vCPUs (AMD EPYC).", "PBE0 single points without and with spin–orbit coupling, in the DFT code, 3 runs (1 to 3 atoms): 4 to 66 s each on 4 vCPUs (AMD EPYC).", "CCSD(T) in a triple-zeta basis, and MP2 in a quadruple-zeta one, in the DFT code, 2 runs (2 to 3 atoms): 166 to 239 s each on 8 vCPUs (AMD EPYC).", "CCSD(T) in a triple-zeta basis, and MP2 in a quadruple-zeta one, in the DFT code (1 atoms): 5 s on 4 vCPUs (AMD EPYC).", "PBE0-D3(BJ) single points of the two unrelaxed fragments, in the DFT code (2 atoms): 19 s on 4 vCPUs (AMD EPYC)."]}